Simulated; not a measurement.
{"formula": "Mg2HgCdSe4", "space_group": "I-42m", "property": "point defect", "of": {"defect": "Al on Mg's site"}, "method": {"name": "HSE06 supercell at one k-point, with the atoms held where r²SCAN+rVV10 left them after a search in PBEsol, and corrected for its size", "program": "VASP 6.6.1, with our DFT code for the band gap and the permittivities, and pydefect 0.10.1 for the correction"}, "notes": ["Charges from +1 to −1 were calculated, in a supercell of 48 atoms whose images lie 11.3 Å apart. There, at one mean-value k-point, away from Γ, VASP relaxed ten defect structures with PBEsol, and then, with r²SCAN+rVV10, the best at each charge that the defect held. A relaxation stops, often at its first step in the second functional, once it is predicted to gain under 4 meV more in the first or 8 meV in the second, and that gain is counted. One that runs out of steps may have up to 50 meV left. The size correction (after Kumagai and Oba) uses a static permittivity of 9.5 to 10.3 by axis.", "Only the nearest neighbours are listed, so longer bonds may be left out.", "A shallow level's depth isn't the hybrid's own, since the model takes its mass and permittivity from the study in r²SCAN.", "The remaining notes are on the crystal's structure and ground state.", "The gap in r²SCAN+rVV10 is typically 20 to 30% too narrow, by our tests.", "With spin–orbit coupling a gap in r²SCAN+rVV10 is usually too narrow, so it needn't be nearer the real one than the gap without."], "caution": "Some of these results are doubtful; see the notes after them.", "structure": {"cell": {"a": 6.047, "c": 11.946}, "sites": [["Mg", "4d", 0, 0.5, 0.25], ["Hg", "2a", 0, 0, 0], ["Cd", "2b", 0, 0, 0.5], ["Se", "8i", 0.2481, 0.2481, 0.3686]], "relaxed_in": "r²SCAN+rVV10", "starting_structure": "a calculated one from the Alexandria database"}, "values": {"host_band_gap_eV": 1.98, "stable_charges": [1, 0], "transition_levels": [{"charges": "+1/0", "above_valence_band_eV": 1.96, "below_conduction_band_eV": 0.02, "kind": "shallow donor"}]}, "ground_state": {"method": "r²SCAN+rVV10", "program": "our DFT code", "energy_above_hull_meV_per_atom": 26, "magnetic_order": "none"}, "notes_on_the_results": {"notes": ["VASP then ran HSE06 on two of the defect's structures and on the perfect cell, with the atoms held. Those are the states that were stable in r²SCAN or might become so, and the hybrid hasn't tested any other charge. The valence-band top is the perfect cell's highest level, moved by r²SCAN's step from its k-point to the true top, and the gap of 2.0 eV is HSE06's by our DFT code. These values leave out spin–orbit coupling, which narrows the ground state's gap by 0.11 eV.", "As the Fermi level rises through the gap, the defect's charge goes from +1 to 0. (+1/0) is shallow: no deeper state of its electron was found, and a hydrogen-like model with a calculated band mass of 0.16 free-electron masses binds it by roughly 0.021 eV. No negative state was found to be stable in the gap.", "Counting from the valence-band top, the study from r²SCAN+rVV10's energies, in the same gap, has (+1/0) shallow, about 0.021 eV from the conduction-band bottom by a hydrogen-like model.", "At a charge of +1, it has 4 Se at 2.42 Å, where Mg had 4 Se at 2.56 Å.", "In HSE06 some of the charge is in a band at a charge of 0, so that state is left out.", "At a charge of −1 the extra electrons spread widely from each of the search's usual starting structures that settled in PBEsol, whose conduction band lies too low. So three distorted starting structures were relaxed again at a k-point where that band lies 0.63 eV higher. The lowest structure that kept those electrons localised was relaxed in r²SCAN+rVV10 at the usual k-point, and kept them there too.", "These further numbers aren't settled. A state at a charge of 0 isn't counted, since some of the charge is in a band. If it is counted, then by HSE06's own states, at +1 and 0, (+1/0) lies 0.62 eV inside the conduction band. The energy of so spread an electron depends on the cell. At its one k-point, the perfect crystal's lowest empty level lies 0.96 eV above the conduction-band bottom, and the electron gains up to 0.10 eV by exchange with itself."], "on_the_method": {"known_error": "Twenty donors' levels were 0.13 eV from measured ones on average, but the eight deeper than 0.1 eV were 0.3 off and the worst 1.2."}}, "run_times": {"this_property": ["Our DFT code, r²SCAN single point, 2 runs (8 atoms): 9 s (75 k-points) and 14 s (200 k-points) on 4 vCPUs (AMD EPYC).", "Our DFT code, r²SCAN single point with band energies, 2 runs (8 atoms, 75 k-points): 8 s (bands at 3 k-points) and 26 s (bands at 49 k-points) on 4 vCPUs (AMD EPYC).", "Our DFT code, HSE06 single point with band energies (8 atoms, 75 k-points, bands at 1 k-point): 48 s on 16 vCPUs (AMD EPYC).", "Our DFT code, r²SCAN single point with band energies (8 atoms, 5×5×5 k-mesh, bands at 4 k-points): 7 s on 4 vCPUs (Intel Xeon 6975P-C).", "Our DFT code, r²SCAN DFPT Γ-point phonons, permittivity and Born charges with their ground state (8 atoms, 75 k-points, 7×7×7 k-mesh for the density and further k-points of its own for the field's response): 2.9 min on 4 vCPUs (Intel Xeon Platinum 8488C).", "pydefect, finite-size charge corrections, 15 runs: 2 to 3 s each on 4 vCPUs (AMD EPYC), summing to 33 s.", "Its runs, timed or not, include those on the perfect crystal, and the semilocal search for the defect's structures."]}}